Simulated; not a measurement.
{"material": "amorphous TeO₂", "defect": "As in place of Te", "method": "These results are calculated by density functional theory, in the hybrid HSE06 unless a key names another functional. The film is modelled by 6 periodic cells, with no surface, which were chosen from 8 for a low energy and a wide gap. First the learned potential PET-MAD-S 1.6 quenched them from the melt at about 50 K/ps, with springs to keep hot anions from pairing. r²SCAN then aged each by keeping whichever of over 100 local disturbances lowered it, and r²SCAN+rVV10 relaxed it to zero stress. Plain r²SCAN then relaxed its atoms once more. Each site is a random Te atom of a cell. The film only relaxes about the defect, and isn't melted or annealed with it, so an impurity that was there during growth may be bonded otherwise. Our plane-wave PAW DFT code relaxed each charge at fixed volume and spin, first in r²SCAN (500 eV) from distorted starts and from the neighbouring charges' structures, and then in HSE06 (450 eV) from the best of those, at Γ. Spin–orbit coupling and zero-point motion are left out. Charged cells have Kumagai and Oba's correction, and vertical levels that of Gake et al., both in our own code, with the film's dielectric constants from perturbation theory in r²SCAN, at Γ in one to three of its cells.", "known_error": "In our tests, mostly on vacancies, H and main-group guests in oxides and nitrides, a site's thermodynamic level in HSE06 moved by 0.05 eV in VASP at the same structures (root mean square), by 0.2 in a cell four times as large, and by 0.2 with 60% more starts, which moved a mean of six sites by 0.1. Most hardly moved, and a few by 1 eV or more. Those starts moved HSE06's vertical levels by 0.4 eV, and formation energies in both HSE06 and r²SCAN by 0.2, apart from two sites in Si₃N₄. Where we compared them, HSE06's gaps of such cells lay from about 1.5 eV under measured ones (SiO₂ and AlN) to about 1 over (Nb₂O₅), so whether a level near an edge is in a real film's gap isn't settled.", "check_against_measurements": "In HSE06, eleven vertical levels in amorphous oxides were 0.9 eV from measured absorption, photoemission and detrapping energies (root mean square), which misses our bar of 0.6, though an absorption also has the attraction that these leave out. The error in a change was 1.2 eV, against 2.1 for predicting none. HSE06's thermodynamic levels in two silicate glasses failed against redox potentials in melts: under 80% of pairs were in order, and changes were worse than predicting none. A melt compensates each charge and these cells don't, and the errors follow the defect's charge, by about 1 eV for each unit.", "definitions": "A level is the Fermi level at which two relaxed charges are equal in energy, whatever barrier lies between them. A vertical level keeps the atoms of its first charge, and has no attraction between electron and hole. Each method's edges are its own highest filled and lowest empty levels of the same cell with nothing added. They can be tail states, and they and the film's own traps can lie on the miscoordinated atoms that a fast quench leaves. U is the level at which a charge gains an electron less that at which it loses one. It is given only at sites where every carrier is on or beside the defect, and the spin on the As changes in both steps with no bond between anions made or broken, so its mean needn't be the difference of the mean levels. A carrier counts as spread if under about half of it lies in a sphere of 15 atoms' volume. So small a cell can't hold a shallow, hydrogen-like state. A state with no unpaired electron is spin-restricted. Each method has its own state of each charge, which is the lowest that it found, except that one with a spread carrier has to be 0.7 eV lower to count, and one with a carrier trapped elsewhere 0.5 eV. Charges that weren't tried can be lower, as the film itself can trap further carriers. A bond is any contact within 0.45 Å of the covalent radii's sum that no third atom bridges at over 80°. Formation energies have the Fermi level at the method's own valence edge, and exchange atoms with black As and trigonal Te. They leave out what the glass itself gained, where undoing the defect shows a gain. If the As held all the change, its formal valence would be the charge plus 4. An atom's spin or share is that in its Voronoi cell.", "charges_tried": ["+1", "0", "−1"], "site": "1 of 6", "place_angstrom": [7.96, 3.34, 9.02], "bonds_of_the_Te_that_was_there_in_r2scan": "O at 1.88, O at 1.92, O at 1.93 Å", "the_host_cells_atoms_by_number_of_bonds_in_r2scan": {"O": {"1": 5, "2": 60, "3": 3}, "Te": {"3": 7, "4": 22, "5": 5}}, "structure_before_relaxing_made_from_the_r2scan_host": {"lattice_angstrom": [[11.894, 0.206, -0.217], [0.2, 11.79, -0.19], [-0.205, -0.193, 11.288]], "positions_angstrom": {"O1": [2.21, 4.46, 8.85], "O2": [6.53, 3.97, 1.9], "O3": [2.12, 2.69, 11.15], "O4": [11.1, 4.99, 8.81], "O5": [1.44, 1.17, 5.72], "O6": [6.13, 6.05, 4.78], "O7": [7.76, 10.68, 8.8], "O8": [3.47, 2.15, 4.01], "O9": [0.58, 11.64, 7.72], "O10": [4.04, 11.65, 2.13], "O11": [8.65, 6.11, 3.17], "O12": [6.96, 3.27, 10.67], "O13": [4.02, 6.39, 2.99], "O14": [11.91, 0.46, 3.12], "O15": [9.44, 11.64, 6.74], "O16": [11.29, 5.14, 3.7], "O17": [0.77, 2.65, 7.85], "O18": [10.37, 1.85, 8.34], "O19": [0.16, 1.11, 0.31], "O20": [1.53, 3.84, 5.08], "O21": [10.09, 8.66, 6.51], "O22": [5.46, 8.02, -0.39], "O23": [8.98, 9.39, 4.26], "O24": [7.73, 1.47, 8.66], "O25": [0.63, 7.56, 5.93], "O26": [10.71, 2.7, 3.74], "O27": [9.39, 2.39, 10.83], "O28": [6.33, 3.64, 8.11], "O29": [0.35, 8.3, 0.06], "O30": [11.64, 10.17, 4.73], "O31": [12.02, 7.44, 8.4], "O32": [8.0, 5.2, 6.69], "O33": [4.45, 2.4, 1.49], "O34": [3.13, 10.97, 8.52], "O35": [6.31, 9.31, 4.56], "O36": [0.74, 5.66, 11.02], "O37": [1.7, 5.24, 2.71], "O38": [11.4, 3.94, 1.26], "O39": [2.45, 9.65, 5.96], "O40": [6.12, 10.71, 0.48], "O41": [1.03, 10.29, 10.0], "O42": [5.08, 10.09, 6.92], "O43": [4.25, 8.02, 4.93], "O44": [8.81, 5.07, 0.49], "O45": [7.54, 7.85, 6.52], "O46": [4.6, 9.09, 2.47], "O47": [10.01, 6.34, 5.62], "O48": [10.79, 3.91, 6.27], "O49": [5.95, 3.59, 5.44], "O50": [4.11, 0.69, 6.38], "O51": [7.52, 6.53, 9.45], "O52": [8.77, 10.65, 0.3], "O53": [3.41, 1.8, 8.74], "O54": [6.19, 1.81, 3.61], "O55": [4.81, 6.1, 9.04], "O56": [1.64, 10.48, 1.33], "O57": [2.61, 7.63, 10.27], "O58": [3.59, 5.32, 0.14], "O59": [3.02, 0.16, 11.17], "O60": [1.59, 7.94, 3.24], "O61": [7.55, 11.6, 4.53], "O62": [8.55, 2.24, 5.02], "O63": [9.66, 8.86, 9.7], "O64": [9.25, 0.77, 2.26], "O65": [7.17, 1.32, 0.73], "O66": [2.77, 7.43, 7.61], "O67": [7.71, 7.5, 0.85], "O68": [11.44, 9.77, 2.12], "Te69": [6.1, 5.13, 6.54], "Te70": [9.26, 6.58, 1.53], "Te71": [10.16, 0.87, 3.9], "Te72": [7.91, 9.32, 10.11], "Te73": [1.35, 8.66, 7.29], "Te74": [10.76, 8.46, 4.71], "Te75": [4.12, 7.83, 9.1], "Te76": [2.84, 1.34, 1.45], "Te77": [12.37, 4.76, 7.45], "Te78": [7.64, 11.56, 1.57], "Te79": [4.21, 9.98, 5.25], "Te80": [1.49, 0.18, 9.62], "Te81": [2.44, 6.72, 0.54], "Te82": [5.63, 7.49, 3.6], "Te83": [6.3, 6.21, 10.78], "Te84": [2.8, 2.44, 5.76], "Te85": [0.64, 3.61, 3.24], "Te86": [5.13, 3.34, 3.06], "Te87": [1.01, 10.26, 3.34], "Te88": [6.88, 1.57, 5.43], "Te89": [11.19, 6.9, 9.94], "Te90": [11.53, 1.53, 6.77], "Te91": [3.37, 3.54, 10.01], "Te92": [9.76, 4.54, 4.77], "Te93": [4.47, 0.24, 8.17], "Te94": [7.79, 9.93, 5.64], "Te95": [9.04, 7.0, 7.18], "Te96": [11.92, 10.37, 0.14], "Te97": [2.41, 6.52, 4.06], "Te98": [9.42, 11.98, 8.54], "Te99": [8.15, 3.11, 1.05], "Te100": [4.36, 10.14, 0.96], "Te101": [11.28, 2.83, 10.88], "As102": [7.96, 3.34, 9.02]}}, "gap_in_hse06_ev": 4.0, "gap_in_r2scan_ev": 3.18, "levels": [{"charges": "+1/0", "above_valence_edge_in_hse06_ev": 2.25, "below_conduction_edge_in_hse06_ev": 1.75, "above_valence_edge_in_r2scan_ev": 1.7}, {"charges": "0/−1", "above_valence_edge_in_hse06_ev": 0.6, "below_conduction_edge_in_hse06_ev": 3.4, "above_valence_edge_in_r2scan_ev": 0.17}, {"charges": "+1/−1", "above_valence_edge_in_hse06_ev": 1.43, "below_conduction_edge_in_hse06_ev": 2.58, "above_valence_edge_in_r2scan_ev": 0.94}], "vertical_levels": [{"from_charge": "0", "to_charge": "−1", "above_valence_edge_in_hse06_ev": 2.29, "below_conduction_edge_in_hse06_ev": 1.71}], "u_by_charge_in_hse06_ev": {"0": -1.65}, "states_in_hse06": [{"charge": "+1", "unpaired_electrons": 0, "lowest_of_the_charges_tried_at_fermi_levels": "below 1.43 eV", "formation_energy_in_r2scan_ev": -1.03, "correction_included_in_hse06_ev": -0.07, "bonds_of_the_added_As": "O at 1.61, O at 1.72, O at 1.73, O at 1.73 Å", "other_minima": [{"uncorrected_energy_over_this_in_hse06_ev": 0.07, "unpaired_electrons": 0}], "unpaired_electrons_tried_in_either_method": [0], "starts": {"HSE06": 2, "r²SCAN": 12}, "largest_force_ev_per_angstrom": 0.024, "relaxed_positions_of_atoms_that_moved_over_0.15_angstrom": {"O2": [6.4, 3.89, 2.29], "O5": [1.32, 1.15, 5.84], "O6": [5.96, 5.95, 4.63], "O8": [3.31, 2.04, 4.09], "O9": [0.45, 11.69, 7.83], "O11": [8.72, 6.37, 3.26], "O12": [6.87, 2.91, 11.07], "O15": [9.22, 11.84, 6.73], "O24": [7.71, 1.47, 8.98], "O28": [7.93, 4.3, 8.99], "O32": [8.09, 5.25, 6.45], "O33": [4.29, 2.45, 1.69], "O40": [6.2, 10.58, 0.75], "O44": [8.58, 4.86, 0.87], "O45": [7.61, 7.76, 6.24], "O47": [10.18, 6.32, 5.65], "O49": [5.88, 3.61, 5.91], "O51": [7.41, 7.19, 9.19], "O52": [8.79, 10.89, 0.21], "O54": [5.95, 1.8, 3.95], "O62": [8.51, 2.27, 4.83], "O64": [9.34, 0.67, 2.34], "O65": [6.94, 1.21, 1.4], "O67": [7.86, 7.41, 0.67], "Te69": [6.2, 5.38, 6.39], "Te78": [7.81, 11.36, 1.78], "Te82": [5.53, 7.56, 3.48], "Te83": [6.45, 6.28, 10.48], "Te84": [2.7, 2.37, 5.86], "Te86": [4.87, 3.24, 3.36], "Te88": [6.99, 1.56, 5.57], "Te90": [11.41, 1.61, 6.87], "Te99": [7.88, 3.0, 1.54], "Te101": [11.41, 2.91, 10.83], "As102": [8.07, 2.92, 9.83]}}, {"charge": "0", "unpaired_electrons": 1, "carriers": "on or beside the defect", "formation_energy_in_r2scan_ev": 0.68, "bonds_of_the_added_As": "O at 1.70, O at 1.75, O at 1.75, O at 2.29 Å", "atoms_with_most_spin": [{"atom": "As102", "spin": 0.39}, {"atom": "O28", "spin": 0.26, "from_the_added_atom_angstrom": 1.7, "bonds": "As at 1.70, Te at 2.29 Å"}, {"atom": "O27", "spin": 0.15, "from_the_added_atom_angstrom": 2.3, "bonds": "Te at 1.94, Te at 2.19, As at 2.29 Å"}], "other_minima": [{"uncorrected_energy_over_this_in_hse06_ev": -0.26, "unpaired_electrons": 1, "carriers": "some trapped elsewhere in the film"}, {"uncorrected_energy_over_this_in_hse06_ev": 0.7, "unpaired_electrons": 1, "carriers": "some trapped elsewhere in the film"}], "unpaired_electrons_tried_in_either_method": [1], "starts": {"HSE06": 3, "r²SCAN": 19}, "largest_force_ev_per_angstrom": 0.029, "relaxed_positions_of_atoms_that_moved_over_0.15_angstrom": {"O9": [0.47, 11.7, 7.81], "O12": [6.86, 3.15, 10.8], "O19": [0.09, 1.13, 0.18], "O24": [7.62, 1.4, 8.81], "O28": [6.53, 3.77, 8.32], "O51": [7.54, 6.9, 9.38], "O55": [4.87, 6.3, 8.92], "O65": [7.14, 1.3, 0.91], "Te83": [6.3, 6.29, 10.59], "As102": [7.74, 3.07, 9.29]}}, {"charge": "−1", "unpaired_electrons": 0, "carriers": "on or beside the defect", "lowest_of_the_charges_tried_at_fermi_levels": "above 1.43 eV", "formation_energy_in_r2scan_ev": 0.84, "correction_included_in_hse06_ev": 0.16, "bonds_of_the_added_As": "O at 1.76, O at 1.82, O at 1.82 Å", "unpaired_electrons_tried_in_either_method": [0, 2], "starts": {"HSE06": 1, "r²SCAN": 17}, "largest_force_ev_per_angstrom": 0.026, "relaxed_positions_of_atoms_that_moved_over_0.15_angstrom": {"O11": [8.69, 5.91, 3.09], "O18": [10.46, 1.81, 8.45], "O27": [9.42, 2.23, 10.94], "O51": [7.53, 6.85, 9.4], "O55": [4.87, 6.24, 8.96], "As102": [7.81, 3.29, 8.98]}}]}